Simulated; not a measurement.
{"formula": "AgCuScCl6", "space_group": "C2/c", "property": "magnetic ground state among collinear orders", "method": {"name": "r²SCAN+U (U = 3 eV on Cu)", "program": "dft", "known_error": "It can choose the wrong order, or give one to a crystal that really has none, and on three antiferromagnets of divalent Cu in our tests, r²SCAN with a U made the strongest coupling 1.3 to 1.9 times the measured one. Its competing phases and elements may have used any of our builds. Put on one zero, their energies agreed within 0.13 meV per atom in nine of ten, but about one magnetic run in fifty ended in another state."}, "notes": ["The moments are spins alone, and a site's is that within a sphere whose radius is about 0.4 of its atom's shortest bond.", "A label such as Cl1 counts that element's sites, in the structure's order.", "In our tests on five chlorides and bromides, the gap in r²SCAN with a U was up to 1.5 eV too narrow.", "Where Cu is beyond divalent, the gap and the moments can be false: r²SCAN with a U gave both to LaCuO₃, whose films are paramagnetic metals (Wang et al., arXiv:2504.07369, 2025).", "With a U, an order of the d orbitals can distort a crystal far more than it really does."], "caution": "Some of these results are doubtful; see the notes after them.", "structure": {"cell": {"a": 6.551, "b": 10.603, "c": 12.051, "beta": 92.36}, "sites": [["Ag", "4a", 0, 0, 0], ["Cu", "4e", 0, 0.341, 0.25], ["Sc", "4e", 0, 0.6816, 0.25], ["Cl", "8f", 0.1331, 0.4983, 0.3659], ["Cl", "8f", 0.1633, 0.1688, 0.8782], ["Cl", "8f", 0.1735, 0.1874, 0.3556]], "relaxed_in": "r²SCAN+U (U = 3 eV on Cu)", "starting_structure": "a calculated one from the Alexandria database"}, "values": {"magnetic_order": "antiferromagnetic", "kind_of_order_is_decided_in_this_method": true, "net_moment_μB_per_formula_unit": 0.0, "site_moments_μB": {"Cu": [0.58, -0.58], "Cl1": [0.08, -0.08], "Cl3": [0.07, -0.07]}, "list_of_orders": [{"order": "the ground state's order (spins opposed in none of the Cu–Cu pairs at 6.23 Å, all at 6.90 Å and all at 7.01 Å)", "energy_meV_per_magnetic_atom": -1.3}, {"order": "spins opposed in half of the Cu–Cu pairs at 6.23 Å, none at 6.90 Å and half at 7.01 Å", "energy_meV_per_magnetic_atom": -0.8}, {"order": "spins opposed in none of the Cu–Cu pairs at 6.23 Å, half at 6.90 Å and half at 7.01 Å", "energy_meV_per_magnetic_atom": -0.7}, {"order": "spins opposed in half of the Cu–Cu pairs at 6.23 Å, half at 6.90 Å and none at 7.01 Å", "energy_meV_per_magnetic_atom": -0.4}, {"order": "spins opposed in all of the Cu–Cu pairs at 6.23 Å, all at 6.90 Å and none at 7.01 Å", "energy_meV_per_magnetic_atom": -0.3}, {"order": "parallel spins", "energy_meV_per_magnetic_atom": 0}]}, "ground_state": {"method": "r²SCAN+U", "program": "dft", "energy_above_hull_meV_per_atom": 24}, "notes_on_the_results": {"notes": ["By their coarse meshes of k-points, the list's energies can be several meV off.", "The crystal's relaxation began in space group P-31c with 18 atoms in the primitive cell, and didn't keep that symmetry.", "Spins are parallel out to 6.55 Å, and opposed in all of the Cu–Cu pairs at 6.90 Å and in all at 7.01 Å. The spins form alternating (001) layers, 6.0 Å apart. With its spins parallel, the net moment is 1.00 μB per formula unit, which counts the spin outside the spheres too.", "This is the lowest state found from 11 collinear starts. The list's distances and energies, per Cu, are from rougher runs with fewer k-points, on the structure relaxed from parallel spins. With the full k-points, and relaxed only where that promised a gain, this state lies 1.3 meV per Cu below parallel spins. Relaxing this order promised next to no gain, so its structure is the one to which the parallel start relaxed. The list leaves out further states, from −0.3 up.", "The electrons with a U may settle in several states, and this is the lowest that a search found in this cell. The orbitals with a U have less symmetry than the starting structure, and the atoms were free to follow. A run that starts from free atoms' orbitals, with high parallel spins, ends instead in a metal. That lies 11 meV per atom above the lowest state that a search of the orbitals finds, with both on a starting guess that a learned potential had relaxed and DFT hadn't."]}}